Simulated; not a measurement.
{"formula": "Pb3V4O3F19", "space_group": "Cc", "property": "refractive index and optical absorption", "method": {"name": "r²SCAN+U by independent particles, moved to HSE06's gap, without excitons, local fields, phonons or spin–orbit coupling", "program": "dft", "known_error": "We have no test on magnets, and in our tests on 54 other crystals with direct gaps over 1.2 eV, it missed the refractive index measured below the gap by 3% on average."}, "notes": ["The onsets share the error of HSE06's gap. In our tests on seven magnetic oxides of Ti or V, HSE06's gap was 0.9 to 2.2 eV wider than the measured one.", "Coordinates of k are in the reciprocal axes of the conventional cell.", "The remaining notes are on the crystal's structure and ground state.", "In our tests on five chlorides and bromides, the gap in r²SCAN with a U was up to 1.5 eV too narrow. We have tested no fluoride, whose gap may be several eV too narrow.", "r²SCAN+U can choose the wrong magnetic order, or give one to a crystal that really has none.", "A U can give moments to a compound with one d electron that really has none, as it does the metal SrVO₃, and VO₂, whose ions really pair.", "With a U, an order of the d orbitals can distort a crystal far more than it really does."], "caution": "Some of these results are doubtful; see the notes after them.", "structure": {"cell": {"a": 10.189, "b": 17.669, "c": 8.97, "beta": 90.79}, "sites": [["Pb", "4a", 0, 0.037, 0], ["Pb", "4a", 0.0759, 0.2686, 0.0163], ["Pb", "4a", 0.1941, 0.3079, 0.5105], ["V", "4a", 0.1951, 0.4643, 0.169], ["V", "4a", 0.2387, 0.1172, 0.6732], ["V", "4a", 0.3456, 0.1494, 0.1768], ["V", "4a", 0.4269, 0.3329, 0.8905], ["O", "4a", 0.0915, 0.4937, 0.7625], ["O", "4a", 0.3348, 0.0764, 0.2712], ["O", "4a", 0.3558, 0.0854, 0.7654], ["F", "4a", 0.0173, 0.0998, 0.283], ["F", "4a", 0.0742, 0.1786, 0.5186], ["F", "4a", 0.0984, 0.0689, 0.763], ["F", "4a", 0.0992, 0.419, 0.0256], ["F", "4a", 0.1889, 0.201, 0.7742], ["F", "4a", 0.1985, 0.3705, 0.2596], ["F", "4a", 0.2025, 0.1366, 0.0494], ["F", "4a", 0.2147, 0.0485, 0.5277], ["F", "4a", 0.2439, 0.457, 0.5438], ["F", "4a", 0.2451, 0.2196, 0.2695], ["F", "4a", 0.2796, 0.3439, 0.7692], ["F", "4a", 0.3322, 0.182, 0.5488], ["F", "4a", 0.3403, 0.2677, 0.0111], ["F", "4a", 0.3502, 0.4823, 0.2692], ["F", "4a", 0.3679, 0.4125, 0.0135], ["F", "4a", 0.4258, 0.3335, 0.4831], ["F", "4a", 0.4585, 0.1264, 0.0323], ["F", "4a", 0.4869, 0.1977, 0.2667], ["F", "4a", 0.4866, 0.2523, 0.7767]], "relaxed_in": "r²SCAN+U (U = 1 eV on V)", "starting_structure": "a calculated one from the Materials Project"}, "values": {"refractive_index_at_long_wavelengths": 1.73, "electronic_permittivity": 3.01, "refractive_index_at_589_nm": 1.76, "refractive_index_at_589_nm_by_polarisation": {"nearly perpendicular to the ab plane": 1.75, "at 9° from a": 1.77, "along b": 1.77}, "birefringence_at_long_wavelengths": 0.026, "birefringence_at_589_nm": 0.028, "abbe_number": 38, "onset_of_direct_absorption_at_1_per_μm_eV": 5.17, "onset_above_band_gap_eV": 1.79, "onset_of_direct_absorption_at_10_per_μm_eV": 5.45, "direct_absorption_at_589_nm_per_μm": 0, "efficiency_of_an_ideal_solar_cell_0.5_μm_thick_by_direct_absorption_percent": 0.3}, "ground_state": {"method": "r²SCAN+U", "program": "dft", "energy_above_hull_meV_per_atom": 0, "magnetic_order": "ferromagnetic", "kind_of_order_is_decided_in_this_method": false}, "notes_on_the_results": {"notes": ["Every transition is moved up by 1.89 eV, which makes the least direct gap 3.38 eV, as in HSE06. That is also its band gap.", "The transition across r²SCAN+U's least direct gap, at the zone-boundary point k = (0.5, 0.5, −0.5), is forbidden or nearly so: its Kane energy 2|p|²/m is under 0.01 eV. No transition at that point up to 3.0 eV higher has a mean Kane energy of 1 eV.", "Direct absorption that is under 1 per μm, but can still matter in a thick piece, begins at the least direct gap of 3.38 eV.", "Some polarisation reaches 1 per μm at 3.67 eV, but from 3.72 to 4.78 eV none does, and only at 5.20 eV do they all. The first polarisation lies at 14° from a and the last at 43° from a, 57° apart. In between, the strongest absorption falls back to 0.00 per μm, at 3.94 eV.", "Up to 10 eV, the mean ε₂, smoothed by 0.1 eV, has peaks of 0.95 at 5.5 eV, 0.82 at 6.0 eV and 4.9 at 7.4 eV.", "The shift exceeds the gap that it corrects, so the strength of the absorption near the edge is uncertain. Where that absorption is strong, the index is uncertain too, even at long wavelengths. In a magnet one shift for all transitions is crude, and those within an ion's own shell, which colour many such crystals, are missing. If p, d or f levels of Pb form a band edge, spin–orbit coupling mixes them, which can brighten a weak or forbidden transition, though not one that parity forbids, and can shrink the spread between polarisations.", "A weaker band lies below the main absorption, and the onset at 1 per μm may be either's.", "The remaining notes are on the crystal's structure and ground state.", "The crystal's relaxation began in space group P31c with 58 atoms in the primitive cell, and didn't keep that symmetry.", "The magnetic order is undecided, since the lowest states are too close to rank with confidence. The spins lie 7.4 Å or more apart and hardly couple, so they would be paramagnetic at all but the lowest temperatures."]}, "run_times": {"this_property": ["HSE06 single point with band energies (58 atoms, 8 k-points, bands at 2 k-points, spin-polarised): 2.1 min on 32 vCPUs (AMD EPYC).", "r²SCAN+U single point with independent-particle optics (58 atoms, 60 k-points, 458 bands, k·p interpolation between the k-points, spin-polarised): 6.7 min on 16 vCPUs (AMD EPYC).", "r²SCAN+U single point with independent-particle optics (58 atoms, 60 k-points, 1 k-point for the optics, 114 empty bands, spin-polarised): 9.6 min on 16 vCPUs (AMD EPYC).", "Together these used 5.5 vCPU-hours."]}}